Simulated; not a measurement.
{"formula": "Zr2WIn", "space_group": "P4/mmm", "property": "plasma frequency and Fermi velocity", "method": {"name": "r²SCAN", "program": "The DFT code and BoltzTraP2 26.3.1", "known_error": "In our tests on 28 metals, its plasma frequencies missed the measured ones by 13% in the median and were mostly too high, most of all in the magnets Fe and FeSn, at 1.7 and 2.6 times the measured."}, "notes": ["BoltzTraP2 interpolated the bands from 243 irreducible k-points. The sums over the Fermi surface are at 300 K, without spin–orbit coupling. The plasma frequency is Drude's, unscreened. All electrons are taken to have one mean free path λ, which isn't calculated. Correlations that make electrons heavier are left out."], "values": {"plasma_frequency_eV": 3.9, "rms_fermi_velocity_1e5_m_per_s": 4.74, "resistivity_times_mean_free_path_1e-16_ohm_m2": 16.0, "lowest_plasma_frequency_eV": 3.18, "highest_plasma_frequency_eV": 4.21, "resistivity_times_mean_free_path_along_best_axis_1e-16_ohm_m2": 14.0, "resistivity_times_mean_free_path_along_worst_axis_1e-16_ohm_m2": 22.5}, "structure": {"cell": {"a": 3.479, "c": 6.777}, "sites": [["Zr", "2g", 0, 0, 0.2268], ["W", "1c", 0.5, 0.5, 0], ["In", "1d", 0.5, 0.5, 0.5]], "relaxed_in": "r²SCAN", "starting_structure": "a calculated one from the Alexandria database"}, "ground_state": {"method": "r²SCAN", "program": "dft", "energy_above_hull_meV_per_atom": 112, "magnetic_order": "none"}, "notes_on_the_results": {"notes": ["The plasma frequency is 4.21 eV in the ab plane and 3.18 along c, with a root mean square of 3.90. On their own k-mesh, these sums have 0.53 states per eV and atom at the Fermi level.", "The resistivity times λ is 14.0 × 10⁻¹⁶ Ω m² in the ab plane and 22.5 along c, with a harmonic mean of 16.0."]}, "run_times": {"this_property": ["r²SCAN single point with band energies, 3 runs (4 atoms, 512 k-points): from 9 s (bands at 105 k-points) to 22 s (bands at 320 k-points) on 4 vCPUs, summing to 49 s.", "BoltzTraP2, band interpolation and Boltzmann transport, 2 runs (4 atoms, 5 bands): 4 s (105 irreducible k-points) and 5 s (243 irreducible k-points) on 4 vCPUs (Intel Xeon).", "Together these used 3.9 vCPU-minutes."]}}